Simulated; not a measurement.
{"formula": "SrAl2S4", "space_group": "Fddd", "property": "point defect", "of": {"defect": "interstitial S"}, "method": {"name": "r²SCAN supercell at one k-point, searched from several starting structures in PBEsol, corrected for its size, and set against HSE06's band edges", "program": "VASP 6.6.1, with our DFT code for the band edges and the permittivity, and pydefect 0.10.1 for the correction", "known_error": "This sort of defect wasn't checked systematically, but donors' levels deeper than 0.1 eV were 0.4 eV from measured ones on average, and anion vacancies' 0.6 eV; formation energies were 0.5 eV off for Schottky and Frenkel pairs, nearly all in halides, and a like calculation of neutral oxygen vacancies was 0.8 eV off."}, "notes": ["Charges from +2 to −2 were calculated, in a supercell of 56 atoms whose images lie 11.9 Å apart. There, at one mean-value k-point, away from Γ, VASP relaxed 16 defect structures with PBEsol, and then, with r²SCAN, the best at each charge that the defect held. A relaxation stops, often at its first step in the second functional, once it is predicted to gain under 4 meV more in the first or 8 meV in the second, and that gain is counted. One that runs out of steps may have up to 50 meV left. The size correction (after Kumagai and Oba) uses a static permittivity of 7.4 to 8.2 by axis.", "The remaining notes are on the crystal's structure and ground state.", "The gap in r²SCAN is typically 20 to 30% too narrow, by our tests."], "caution": "Some of these results are doubtful; see the notes after them.", "structure": {"origin_choice": 2, "cell": {"a": 12.174, "b": 20.55, "c": 21.04}, "sites": [["Sr", "8a", 0.125, 0.125, 0.125], ["Sr", "8b", 0.125, 0.125, 0.625], ["Sr", "16g", 0.125, 0.125, 0.3736], ["Al", "32h", 0.084, 0.303, 0.2499], ["Al", "32h", 0.1219, 0.2627, 0.7504], ["S", "32h", 0.0007, 0, 0.9189], ["S", "32h", 0.0009, 0.2503, 0.6693], ["S", "32h", 0.0097, 0.3459, 0.4992], ["S", "32h", 0.014, 0.0747, 0.7507]], "relaxed_in": "r²SCAN", "starting_structure": "a calculated one from the Materials Project"}, "values": {"host_band_gap_eV": 4.81, "stable_charges": [2, 1, 0, -2], "transition_levels": [{"charges": "+2/+1", "above_valence_band_eV": 0.56, "below_conduction_band_eV": 4.25}, {"charges": "+1/0", "above_valence_band_eV": 0.73, "below_conduction_band_eV": 4.08}, {"charges": "0/-2", "above_valence_band_eV": 2.6, "below_conduction_band_eV": 2.22}], "formation_energy_with_fermi_level_at_valence_band_top_eV": {"+2": -0.28, "+1": 0.28, "0": 1.01, "-1": 4.04, "-2": 6.21}, "formation_energy_with_fermi_level_in_mid_gap_eV": 1.01, "growth_for_these_energies": {"favours_the_defect": "most", "chemical_potentials_from_elements_at_0_K_eV": {"S": 0.0}, "in_equilibrium_with": ["elemental S"]}, "opposite_growth": {"chemical_potentials_from_elements_at_0_K_eV": {"S": -2.33}, "in_equilibrium_with": ["elemental Al", "solid SrS from the Materials Project"], "adds_to_formation_energy_eV": 2.33}, "unpaired_electrons": {"+2": 0, "+1": 1, "0": 0, "-2": 0}, "capture_of_a_carrier": {"charge_before": -1, "captures": "electron", "zero_phonon_line_eV": 2.64, "relaxation_energy_eV": 0.8, "mean_phonon_energy_meV": 32, "huang_rhys_factor": 25.5, "classical_barrier_to_nonradiative_capture_eV": 1.05, "emission_peak_if_radiative_eV": 1.84, "emission_width_at_300_K_eV": 0.51}}, "ground_state": {"method": "r²SCAN", "program": "our DFT code", "energy_above_hull_meV_per_atom": 0, "magnetic_order": "none"}, "notes_on_the_results": {"notes": ["Aligned by the mean electrostatic potential, HSE06's valence-band top lies 0.44 eV below r²SCAN's, and its conduction-band bottom 0.21 eV above r²SCAN's, whose gap is 4.16 eV with the supercell's settings. Unless it is said below, a deep level stays put while those edges move, so its depth changes by that edge's shift.", "The level (0/−2) takes more than one electron at once (negative U), and there the charge −1 lies 0.43 eV higher.", "At a charge of −2, it has 2 Al at 2.38 Å and 2 Sr at 2.91 Å. At a charge of 0, it has 1 S at 2.08 Å and 1 Al at 2.25 Å, and one S atom has moved 0.9 Å away from it. At a charge of +1, with one unpaired electron and 65% of the atoms' spin on two S, it has 1 S at 2.03 Å and 1 Al at 2.32 Å, and one S atom has moved 0.8 Å away from it. At a charge of +2, it has 2 S at 2.10 Å.", "At a charge of −1 the defect can capture an electron from the conduction-band bottom, which frees 2.64 eV. The atoms then move, by 3.0 amu^½ Å in mass-weighted distance, and give 0.80 eV to phonons, so the emission peaks at 1.84 eV. Of that relaxation, 0.19 eV is the correction for the cell's size, mostly for the ions' polarisation beyond it. The motion and its forces are only those within the cell. By the forces that set off that motion, the phonons' mean energy is 32 meV, and so the Huang–Rhys factor is 25. That makes the band 0.37 eV wide at half its height in the cold, and 0.51 eV at 300 K. The two states' parabolas cross 1.1 eV up, which is the classical barrier to capture without light. Any error in HSE06's gap passes into these energies. This capture is at the level (−1/−2), 2.17 eV above the valence-band top and 2.64 eV below the conduction-band bottom. That isn't among the levels above, since the state at a charge of −1 misses being stable by 0.43 eV where it comes nearest. In that state, with one unpaired electron and 71% of the atoms' spin on one S, it has 2 Al at 2.60 Å, 2 Sr at 2.98 Å and 2 S at 3.02 Å. Stiff modes rule the phonons' mean energy, so the Huang–Rhys factor is a lower bound. In our tests in GaN, this method's emission peaks were 0.15 to 0.9 eV too low.", "With the Fermi level less than 0.14 eV above the valence-band top, or less than 1.71 eV below the conduction-band bottom, its energy is below zero, so it would form until it had pushed the Fermi level back.", "The charge +1 is stable by only 0.09 eV, which is within this method's error, so it may not be stable at all. Each charge's spin was chosen at a k-point that splits degenerate levels, and in PBEsol unless another came close there, so a higher one may be the true one. Only its likeliest places were calculated, so a lower one may have been missed. Only the nearest neighbours are listed, so longer bonds may be left out. HSE06 often makes so wide a gap too narrow, by a few tenths of an eV or, in the widest, by over 2 eV, so levels may lie further from one edge or both than is given, and one just inside the true gap may be missed. The edges' error also passes into the formation energies of charged states, and of those with a shallow or localised carrier."]}, "run_times": {"this_property": ["Our DFT code, r²SCAN single point (56 atoms, 2×2×2 k-mesh): 31 s on 4 vCPUs (AMD EPYC).", "Our DFT code, HSE06 single point with band energies (56 atoms, 4 k-points, bands at 1 k-point): 3.6 min on 32 vCPUs (AMD EPYC).", "Our DFT code, r²SCAN single point with band energies (56 atoms, 3×3×3 k-mesh, bands at 4 k-points): 23 s on 16 vCPUs (AMD EPYC).", "Our DFT code, r²SCAN DFPT Γ-point phonons, permittivity and Born charges with their ground state (56 atoms, 2×2×2 k-mesh, further k-points of its own for the field's response): 3.5 min on 16 vCPUs (AMD EPYC).", "pydefect, finite-size charge corrections, 17 runs: 2 to 3 s each on 4 vCPUs (Intel Xeon), summing to 35 s.", "Its runs, timed or not, include those on the perfect crystal, and any on an element, but not those behind its hull of competing phases."]}}